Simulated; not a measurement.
{"fragment": "CNH2", "formula": "CH2N", "face": "η₂-CuAl(001)", "about": "Part of a network of reactions for the thermal atomic layer deposition of CuAl on itself. The slab was cut from the crystal at rev-vdW-DF2's lattice (a = 12.064, b = 4.085, c = 6.914 Å), and is 11.3 Å thick, with its lowest 70% of atoms held and Al and Cu outermost. That cell is monoclinic, with β = 124.9°. In rev-vdW-DF2 it had the lowest surface energy of 43 endings of 6 low-index faces that aren't polar, each in its smallest cell, at chemical potentials midway between those of the film's equilibria with its two neighbouring solids. In rev-vdW-DF2's tests of this slab with Cl, CO and an adatom, a finer k-mesh than the energies' moved an energy of adsorption by up to 0.02 eV (1.6%), a wider cell (where the site was the same) by 0.01 eV (1.1%), and more held layers by 0.05 eV (3.6%), where the percentages are of those energies' mean size. The film is taken to be this form of the crystal, though it may grow in another, or be amorphous.", "method": "Plane-wave PAW DFT. rev-vdW-DF2 made the structures and vibrations, from starts that learned potentials proposed, and r²SCAN+rVV10, optB88-vdW and RPBE are single points on those structures. optB88-vdW is close kin to rev-vdW-DF2, so their agreement shows little, and RPBE has no dispersion, so it binds large fragments too weakly. A star marks what is adsorbed. Each fragment is alone in its cell on a clean face, where a film that grows is crowded and rough. Energies are electronic, with no zero-point energy unless they say so. The slab is Al60Cu55, with its lowest 80 atoms held, in a cell of 1.23 nm² by 27.5 Å, with a dipole correction. Its k-mesh is 2×2 shifted for structures and 3×3 shifted for energies, which are extrapolated from a Gaussian smearing of 0.2 eV. Each energy had a search for lower electronic states. rev-vdW-DF2's also tested for a magnet, and the other methods have spin only where it found one. Free molecules and solids were relaxed in rev-vdW-DF2 too, in cells and meshes of their own, and each method has one cutoff for them and the slab. Atoms count as bonded within 1.22 times the sum of their covalent radii plus 0.1 Å, and hollows of different stacking aren't told apart. Wavenumbers are with the slab held still, so by the reduced mass the stretch of a bond to one of its atoms is too low, by up to about half where that atom is much the lighter.", "search": "The learned potential PET-MAD relaxed 40 starts, which were made by docking it at random sites. It then tried 16 changes to the lowest. Another learned potential relaxed 96 more starts. DFT relaxed 5 of the proposed structures.", "known_errors": ["Against 9 binding energies of H, O and small molecules on Ru, Rh and Ir, derived from measurements, the mean absolute error was 0.33 eV (29% of the mean size) in rev-vdW-DF2, 0.49 (43%) in r²SCAN+rVV10, 0.33 (29%) in optB88-vdW and 0.29 (25%) in RPBE. In rev-vdW-DF2, all of them were too strong. RPBE's error is mostly that of NH₃ and two alkanes, which it binds too weakly or not at all. In rev-vdW-DF2, 7 differences between them of over 0.2 eV (0.61 on average) were 25% off, and 100% had the right sign. So rev-vdW-DF2 missed our pass mark (0.2 eV and 25%, with differences under 50% off and 85% right in sign). Trends between faces are barely tested. No measured case had a halogen, a precursor or a large ligand, or was on Mo or a compound.", "A random 75 early fragments were searched again, about three times as hard and from another seed. In rev-vdW-DF2 that found a state over 0.1 eV lower (3% of a mean formation energy) in 6 of them, by at most 0.8 eV. The larger ones among them had had about 50 to 65 starts on PET-MAD, where later ones have 112."], "first_starts_that_became_something_else_on_PET-MAD": {"CNH* + H*": 1}, "formation_energy_eV": {"reaction": "CH4(g) + NH3(g) → CNH2* + 2.5 H2(g)", "rev-vdW-DF2": 2.01, "r²SCAN+rVV10": 2.29, "optB88-vdW": 1.9, "RPBE": 2.77, "range": "0.87 eV, 39% of their mean size (0.39 eV without RPBE)", "signs": "agree"}, "in_rev-vdW-DF2": {"bonded": "C to 2 Al and 1 Cu; N to 1 Al", "bonds_to_the_slab_Å": {"C1–Al(s)": [2.0, 2.01], "C1–Cu(s)": [2.24], "N2–Al(s)": [2.03]}, "own_bonds_Å": {"C1–N2": 1.52, "N2–H3": 1.03, "N2–H4": 1.03}, "bader_charge_e": -1.68, "bader_charges_e": {"C1": -1.22, "N2": -1.2, "H3": 0.37, "H4": 0.37}, "work_function_eV": {"clean": 4.09, "with_it": 3.74}, "d_band_centre_of_the_bonded_atoms_when_clean_eV": -3.91, "largest_move_of_a_slab_atom_Å": 0.53, "poses_and_their_eV_above_it_on_the_structures_mesh": [["C to 2 Al and 1 Cu; N to 1 Al", 0.0], ["C to 2 Al and 1 Cu; N to 1 Al", 0.11], ["C to 2 Al and 2 Cu; N to 1 Al", 0.12], ["C to 2 Al and 2 Cu; N to 1 Al", 0.22], ["C to 2 Al and 2 Cu", 0.27]], "structure_Å": "C1 0.00 0.00 0.87; N2 -0.77 1.05 1.65; H3 -1.49 0.60 2.24; H4 -0.16 1.60 2.27; Cu(s) -0.05 0.49 -1.32; Al(s) 1.91 -0.01 0.23; Al(s) -1.11 -1.50 0.14; Al(s) -1.39 2.13 0.05"}, "run_times": ["a search for a fragment's poses with the learned potential PET-MAD (119 atoms): 273 s on 16 vCPUs (AMD EPYC).", "relaxations with a learned potential, and not DFT (119 atoms): 14 s on one shared H100.", "rev-vdW-DF2 relaxation of a slab, 6 runs (115 to 119 atoms): 79 to 114 s each on 16 vCPUs (AMD EPYC, Intel Xeon).", "rev-vdW-DF2 single point on a slab, with a search for lower electronic states, 3 runs (115 to 119 atoms): 61 to 696 s each on 16 vCPUs (Intel Xeon).", "r²SCAN+rVV10 single point on a slab, with a search for lower electronic states, 2 runs (115 to 119 atoms): 171 to 272 s each on 16 vCPUs (AMD EPYC).", "optB88-vdW single point on a slab, with a search for lower electronic states, 2 runs (115 to 119 atoms): 88 to 266 s each on 16 vCPUs (AMD EPYC, Intel Xeon).", "RPBE single point on a slab, with a search for lower electronic states, 2 runs (115 to 119 atoms): 41 to 43 s each on 16 vCPUs (AMD EPYC).", "rev-vdW-DF2 force constants of an adsorbate by finite differences in the DFT code (119 atoms): 443 s on 16 vCPUs (AMD EPYC)."]}